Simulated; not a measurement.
{"formula": "SrAl2Se2S2", "space_group": "Cccm", "property": "quasiparticle band gap", "method": {"name": "G₀W₀ from r²SCAN, without phonons or spin–orbit coupling, but for the values that name the coupling", "program": "dft", "known_error": "In our tests on 44 semiconductors without heavy atoms, none an oxide, G₀W₀ from r²SCAN missed the measured band gap by 0.15 eV on average, and was more often too wide."}, "notes": ["The quasiparticles' weights and the gaps between the same states are interpolated between the mesh's points, where other states can leak into them, and so are only rough.", "For the gap with spin–orbit coupling, each band edge is moved as the coupling moves it in r²SCAN.", "Excitons absorb light below this gap: by some tens of meV in a covalent semiconductor, by up to several tenths of an eV in an oxide, and by 1 to 4 eV where molecular ions or separate groups, such as NO₂⁻ or VO₄³⁻, hold them.", "The DFT code gives the quasiparticle levels, and our own scripts extrapolate them in plane waves and k-points and interpolate them onto a denser mesh of k-points.", "Coordinates of k are in the reciprocal axes of the conventional cell."], "caution": "Some of these results are doubtful; see the notes after them.", "structure": {"cell": {"a": 6.079, "b": 10.658, "c": 10.779}, "sites": [["Sr", "4a", 0, 0, 0.25], ["Al", "8l", 0.0076, 0.2616, 0], ["Se", "8k", 0.25, 0.25, 0.3322], ["S", "8l", 0.231, 0.0893, 0]], "relaxed_in": "r²SCAN+rVV10", "starting_structure": "a calculated one, made by putting other elements into a structure from the Materials Project or the Crystallography Open Database and relaxing it with the learned potential PET-OMat"}, "values": {"band_gap_eV": 5.13, "gap_type": "indirect, but nearly direct", "valence_top_at": "near k = (0, 0.47, 0)", "conduction_bottom_at": "Γ", "least_direct_gap_eV": 5.18, "least_direct_gap_at": "Γ", "numerical_error_eV": 0.06, "quasiparticle_weight_at_valence_top": 0.79, "quasiparticle_weight_at_conduction_bottom": 0.83, "gap_between_the_same_states_in_r²SCAN_eV": 4.06, "gap_between_the_same_states_with_bare_exchange_eV": 10.3, "band_gap_with_spin_orbit_eV": 5.12, "least_direct_gap_with_spin_orbit_eV": 5.14}, "ground_state": {"method": "r²SCAN+rVV10", "program": "dft", "energy_above_hull_meV_per_atom": 11, "band_gap_eV": 3.85, "magnetic_order": "none"}, "notes_on_the_results": {"notes": ["G₀W₀ starts from r²SCAN without rVV10, whose gap on this structure is 3.95 eV.", "At their nearest, the two edges' k-points lie 0.28 Å⁻¹ apart.", "Other k-points, in another valley or along a flat band, lie so near an edge in energy that whether the gap is direct is too close to tell. Taken at face value, the valence band is 0.05 eV lower at Γ than at a point near k = (0, 0.47, 0).", "In r²SCAN, G₀W₀'s two edge states come out about 0.1 eV farther apart than r²SCAN's own band edges, either because they are other states or because their levels are interpolated.", "On 18 k-points, with the screening and the empty bands cut off at 100 eV, G₀W₀'s gap is an unconverged 4.96 eV. Extrapolating the mesh, from 12 and 18 points, changes that by 0.00 eV. Extrapolating the basis, by runs with harder PAW files and cutoffs of up to 260 eV on a coarser mesh, and by a remainder that is fitted to higher cutoffs in small cells, changes it by +0.18 eV. An edge lies between the mesh's points, where the correction is interpolated. The numerical error is about ±0.06 eV, mostly from the basis.", "Spin–orbit coupling changes r²SCAN's gap by under 0.02 eV."]}, "run_times": {"this_property": ["G₀W₀@r²SCAN quasiparticle energies with their ground state, 3 runs (14 atoms): from 29 s (4 k-points, 853 bands, 100 eV screening cutoff) to 62 s (12 k-points, 853 bands, 100 eV screening cutoff) on 4 vCPUs (Intel Xeon), summing to 2.5 min.", "G₀W₀@r²SCAN quasiparticle energies with their ground state, 2 runs (14 atoms): 20 s (18 k-points, 853 bands, 100 eV screening cutoff) and 23 s (4 k-points, 1,757 bands, 165 eV screening cutoff) on 16 vCPUs (AMD EPYC).", "G₀W₀@r²SCAN quasiparticle energies with their ground state (14 atoms, 4 k-points, 3,400 bands, 260 eV screening cutoff): 72 s on 60 vCPUs (Intel Xeon).", "r²SCAN+rVV10 single point with band energies, 2 runs (14 atoms, 32 k-points): 9 s (bands at 3 k-points) and 12 s (bands at 8 k-points) on 4 vCPUs (Intel Xeon).", "r²SCAN single point, 2 runs (14 atoms): 14 s (32 k-points) and 14 s (108 k-points) on 4 vCPUs (AMD EPYC).", "r²SCAN single point with band energies (14 atoms, 32 k-points, bands at 57 k-points): 10 s on 16 vCPUs (AMD EPYC).", "r²SCAN single point with band energies, 2 runs (14 atoms, 32 k-points): 12 s (bands at 11 k-points) and 13 s (bands at 7 k-points) on 4 vCPUs (AMD EPYC).", "r²SCAN+SOC single point with band energies (14 atoms, 32 k-points, with a search for the band edges over many further k-points): 12 s on 16 vCPUs (AMD EPYC).", "r²SCAN single point with band energies (14 atoms, 32 k-points, bands at 3 k-points): 10 s on 4 vCPUs (Intel Xeon).", "Together these used 1.8 vCPU-hours."]}}